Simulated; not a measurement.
{"formula": "SrAg2SiSeS3", "space_group": "P1", "property": "electronic permittivity and Born charges", "method": {"name": "HSE06 perturbation theory, with the ions held, on the structure from r²SCAN", "program": "dft", "known_error": "In our tests of HSE06 on 19 crystals without moments, the electronic permittivity was typically 2% from the measured one, and at worst 35% too low."}, "notes": ["The indices and the reflectance, at normal incidence, hold well below the gap and above the vibrations, and the polarisability is by Clausius and Mossotti's relation. A single permittivity is a mean over directions, and the single index and the reflectance follow from the mean electronic permittivity. The principal indices are listed lowest first, and the birefringence is their spread.", "Tensors have x along a and y in the plane of a and b, and a Born tensor is that of the atom at its site's listed position, with a row for each direction of the field. An element's sites are numbered in the structure's order.", "The structure's stability wasn't tested in HSE06.", "The remaining notes are on the crystal's structure and ground state.", "r²SCAN puts Cu's and Ag's filled d levels too high, so such a compound's gap is typically 0.6 to 1.1 eV too narrow, and can close."], "caution": "Some of these results are doubtful; see the notes after them.", "values": {"electronic_permittivity": 5.63, "refractive_index": 2.37, "principal_refractive_indices": [2.26, 2.395, 2.462], "birefringence": 0.202, "reflectance_below_the_gap": 0.166, "electronic_polarisability_Å3_per_formula_unit": 26.4, "electronic_permittivity_tensor": [[5.52, 0.33, -0.24], [0.33, 5.85, 0.17], [-0.24, 0.17, 5.53]], "born_charges_e": [{"site": "Ag1", "mean": 1.16, "tensor": [[1.13, 0.27, -0.31], [0.16, 1.23, 0.06], [-0.33, 0, 1.11]]}, {"site": "Ag2", "mean": 1.07, "tensor": [[0.98, 0.06, -0.27], [0.18, 1.26, 0.25], [-0.26, 0.36, 0.96]]}, {"site": "Sr", "mean": 2.71, "tensor": [[2.7, -0.25, 0.1], [-0.25, 2.62, -0.07], [0.12, -0.06, 2.82]]}, {"site": "Si", "mean": 2.8, "tensor": [[2.78, 0.08, 0.22], [0.08, 2.91, -0.09], [0.2, -0.11, 2.7]]}, {"site": "Se", "mean": -1.78, "tensor": [[-1.34, -0.12, -0.21], [-0.04, -1.99, -0.38], [-0.09, -0.24, -2.01]]}, {"site": "S1", "mean": -2.01, "tensor": [[-2.64, 0.05, 0.26], [-0.17, -1.75, 0.12], [0.16, 0.03, -1.63]]}, {"site": "S2", "mean": -1.95, "tensor": [[-1.77, 0.24, -0.09], [0.4, -2.55, -0.31], [-0.04, -0.24, -1.52]]}, {"site": "S3", "mean": -2.0, "tensor": [[-1.84, -0.33, 0.29], [-0.35, -1.71, 0.41], [0.24, 0.27, -2.44]]}]}, "structure": {"cell": {"a": 6.167, "b": 6.19, "c": 6.189, "alpha": 111.87, "beta": 102.84, "gamma": 112.93}, "sites": [["Ag", "1a", 0, 0, 0], ["Ag", "1a", 0.4114, -0.0004, 0.3831], ["Sr", "1a", 0.2029, 0.5058, 0.6864], ["Si", "1a", 0.688, 0.4887, 0.1705], ["Se", "1a", 0.0402, 0.8768, 0.5289], ["S", "1a", 0.352, 0.493, 0.2], ["S", "1a", 0.6769, 0.1353, 0.1571], ["S", "1a", 0.7204, 0.4972, 0.838]], "relaxed_in": "r²SCAN", "starting_structure": "a calculated one from the Open Quantum Materials Database"}, "ground_state": {"method": "r²SCAN", "program": "dft", "energy_above_hull_meV_per_atom": 16, "magnetic_order": "none"}, "notes_on_the_results": {"notes": ["Where the gap without exact exchange is narrow or closed, as it is here, HSE06's electronic permittivity can be far off."]}, "run_times": {"this_property": ["HSE06 single point (8 atoms, 4×4×4 k-mesh): 25 s on 16 vCPUs (Intel Xeon).", "HSE06 DFPT permittivity and Born charges with their ground state (8 atoms, 4×4×4 k-mesh, further k-points of its own for the field's response): 1.9 min on 32 vCPUs (Intel Xeon).", "Together these used 68 vCPU-minutes."]}}